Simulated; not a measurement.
{"formula": "EuB3O6", "space_group": "C2/c", "property": "Bader charges", "method": {"name": "r²SCAN, with Bader's analysis of the density", "program": "our DFT code", "known_error": "In our tests on over 100 crystals, our DFT code's and VASP's mean charges of an element differed by 0.01 e in the median, and by about 0.3 e at most, in perchlorates, where our DFT code's match a calculation with all the electrons."}, "notes": ["Sites are numbered by element in the order of the structure's list, and are given only where an element's atoms differ by 0.05 e or more.", "A Bader charge is not an oxidation state: in a salt it's usually smaller, and in an alloy it also counts how the atoms share the space.", "Our own script averages the atoms' charges, and gives any maximum of the density on a bond between two like atoms of a non-metal or metalloid to those atoms.", "The remaining notes are on the crystal's structure and ground state.", "r²SCAN puts Eu's filled 4f levels too high, which narrows the gap of a compound of divalent Eu or closes it, and its volume can be 5% too small. It also binds trivalent Eu too weakly, by about 0.6 eV for each Eu atom beyond its usual error, in our test against measurement.", "Beside the open 4f shell of trivalent Ce, Eu or Yb, the gap in r²SCAN usually opens at the 4f levels, and was 4 to 8 times too narrow in our tests on five oxides.", "r²SCAN can choose the wrong magnetic order, or give one to a crystal that really has none."], "caution": "The crystal's structure or ground state is in some doubt; see the notes after the results.", "values": {"mean_charges_e": {"Eu": 2.23, "B": 2.44, "O": -1.59}, "charges_of_unlike_sites_e": {"O1": -1.63, "O2": -1.63, "O3": -1.53}, "mean_basin_volumes_Å3": {"Eu": 14.7, "B": 1.4, "O": 13.6}}, "structure": {"cell": {"a": 9.807, "b": 8.146, "c": 6.275, "beta": 126.86}, "sites": [["Eu", "4e", 0, 0.2147, 0.25], ["B", "4e", 0, 0.7717, 0.25], ["B", "8f", 0.2326, 0.4339, 0.0935], ["O", "8f", 0.1005, 0.323, 0.9946], ["O", "8f", 0.1027, 0.1219, 0.7062], ["O", "8f", 0.2146, 0.4102, 0.5159]], "relaxed_in": "r²SCAN", "starting_structure": "a measured one from the Crystallography Open Database"}, "ground_state": {"method": "r²SCAN", "program": "our DFT code", "energy_above_hull_meV_per_atom": 19, "magnetic_order": "ferromagnetic", "kind_of_order_is_decided_in_this_method": false}, "notes_on_the_results": {"notes": ["The remaining notes are on the crystal's structure and ground state.", "Its Eu has a moment of about 6 μB, which marks it as trivalent, or nearly so. The real trivalent ion has no moment in its ground state, since its orbital moment, which is left out here, cancels its spin. r²SCAN also puts its one empty majority-spin 4f level at or just above the Fermi level, which closes any real gap or makes it far too narrow.", "The magnetic order is undecided, since the lowest states are too close to rank with confidence."]}, "run_times": {"this_property": ["Our DFT code, r²SCAN single point with Bader charges (20 atoms, 448 k-points, spin-polarised): 78 s on 16 vCPUs (AMD EPYC)."]}}